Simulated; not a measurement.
{"formula": "RbLaTeSe", "space_group": "R3m", "property": "Bader charges", "method": {"name": "r²SCAN+rVV10, with Bader's analysis of the density", "program": "our DFT code", "known_error": "In our tests on over 100 crystals, our DFT code's and VASP's mean charges of an element differed by 0.01 e in the median, and by about 0.3 e at most, in perchlorates, where our DFT code's match a calculation with all the electrons."}, "notes": ["A Bader charge is not an oxidation state: in a salt it's usually smaller, and in an alloy it also counts how the atoms share the space.", "Our own script averages the atoms' charges, and gives any maximum of the density on a bond between two like atoms of a non-metal or metalloid to those atoms.", "The values leave out spin–orbit coupling.", "The remaining notes are on the crystal's structure and ground state.", "The gap in r²SCAN+rVV10 is typically 20 to 30% too narrow, by our tests.", "With spin–orbit coupling a gap in r²SCAN+rVV10 is usually too narrow, so it needn't be nearer the real one than the gap without."], "structure": {"cell": {"a": 4.567, "c": 24.503}, "sites": [["Rb", "3a", 0, 0, 0], ["La", "3a", 0, 0, 0.4903], ["Te", "3a", 0, 0, 0.2328], ["Se", "3a", 0, 0, 0.7613]], "relaxed_in": "r²SCAN+rVV10", "starting_structure": "a calculated one from the Open Quantum Materials Database"}, "values": {"mean_charges_e": {"Rb": 0.78, "La": 1.81, "Te": -1.26, "Se": -1.34}, "mean_basin_volumes_Å3": {"Rb": 29.8, "La": 23.3, "Te": 51.3, "Se": 43.2}}, "ground_state": {"method": "r²SCAN+rVV10", "program": "our DFT code", "energy_above_hull_meV_per_atom": 11, "magnetic_order": "none"}, "run_times": {"this_property": ["Our DFT code, r²SCAN+rVV10 single point with Bader charges (4 atoms, 256 k-points): 20 s on 4 vCPUs (Intel Xeon)."]}}